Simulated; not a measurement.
{"material": "anatase TiO₂, as a (100) film at −3% biaxial strain", "wanted": "its permittivity, soft modes and gap, as a capacitor's dielectric", "series": ["anatase TiO₂, as a (hkl) film at −3% biaxial strain: the film's plane changes", "anatase TiO₂, as a (100) film under biaxial strain: the strain changes"], "method": "Plane-wave PAW DFT in VASP 6.6.1 (a patched build, r10), at 0 K and without spin, in a neutral periodic cell, Ti₈O₁₆. It has a cutoff of 600 eV, mostly the GW potentials, a correction for Pulay stress, and 8 k-points, moved a quarter of a step off Γ. The learned potential PET-MAD searched for distortions from 33 shaken starts, and PBEsol relaxed its lowest minimum. Each functional relaxed the atoms and the lattice itself, and went on downhill wherever a vibration at Γ was unstable, alone or with a strain, whose stiffness was taken from the learned potential. So only distortions with this cell's period were tried. The film is a bulk cell with no surfaces, which can stretch and shear out of its plane. Its strain is counted from the stress-free cell's lattice in the same functional, made tetragonal at its own volume, and is positive in tension. Force constants are by central differences: along all 69 directions in PBEsol, and along the soft and polar ones (14 in r²SCAN+rVV10 and 14 in the LDA) in the others, with PBEsol's between the rest. Optical permittivities and Born charges are by perturbation theory, which VASP doesn't have for meta-GGAs. So each permittivity that is labelled r²SCAN+rVV10 has that functional's structure and forces, but PBEsol's optical part and Born charges on that structure. For fields of 1 MV/cm, the atoms are relaxed at fixed strain under the field's forces on their zero-field Born charges, with the symmetry that the field leaves. Gaps are on a finer mesh through Γ. A hybrid's is for the r²SCAN+rVV10 structure, as PBEsol's gap there plus the hybrid's change from it on a coarse mesh. The dielectric-dependent hybrid is PBE0 with its share of exact exchange set to 1 over PBEsol's mean optical permittivity there.", "definitions": "Permittivities are relative and at fixed strain, for one domain with classical ions at 0 K, and have no part from moving walls, hopping defects or carriers. a, b and c are the conventional axes of the ideal anatase structure, as this cell deforms them. Where it shears them, values along a, b and c are along the three perpendicular directions that lie nearest to them. A mean is a third of the trace. A numerical range is for every force constant being 0.1 eV/Å² stiffer or softer, and a permittivity is given as over a value where a direction that carries a dipole is too flat to resolve. The permittivity between two fields is the change in electric displacement over the change in field, each applied to the relaxed cell. An axis's soft mode is the lowest transverse vibration that gives at least a tenth of the ions' permittivity along it, or else the one that gives most. Where several give about a tenth, a slight change in the forces can change which that is. Even with no strain, a film's plane can split equal vibrations, and so their share. A negative frequency is an imaginary one. A polar distortion is one that allows a polarisation which the ions on their ideal sites wouldn't, and may be only a dopant's off-centring. Shifts are from the nearest ideal sites, less the anions' mean shift. Their polarisation has no part from the electrons, and includes that of the atoms that move around a dopant or vacancy, which isn't ferroelectricity. Space groups hold within 0.012 Å, and coordinations are Hoppe's effective ones. A cell's framework is the bonds of the cations on Ti's sites, up to 1.3 times each one's mean length. The cell counts as its phase while it keeps most of the ideal framework's bonds, gains few others, and keeps roughly its shape, so it may be tilted, distorted, or rebuilt around a dopant.", "known_errors": ["Against measurements, where the first method is judged by marks that were set beforehand. In these checks alone, a cell with any polar distortion counts as having a 1/ε of 0, since none of the measured crystals is ferroelectric.", "1/ε of rutile, anatase, SnO₂ and GeO₂ at room temperature, in r²SCAN+rVV10, PBEsol and the LDA: 7 values are off by a mean 27%, 31% and 21%, or with signs −23%, −31% and −19% (mark 20%). That misses.", "1/ε of rutile, titanates and BaZrO₃ under 50 K, in r²SCAN+rVV10, PBEsol and the LDA: 6 values are off by a mean 32%, 49% and 31%, or with signs −27%, −49% and −2.7% (mark 20%). That misses.", "1/ε between undoped oxides or their axes, in r²SCAN+rVV10, PBEsol and the LDA: 20 changes are off by 23%, 24% and 26% of their mean size (mark 50%); the sign is right in 20, 20 and 20 of 20 (mark 80%). That passes. Scored again afterwards, with each polar cell's own permittivity: 20 changes are off by 24%, 26% and 26% of their mean size; the sign is right in 20, 19 and 20 of 20.", "Anatase's soft mode under strain, with no measurement on strained rutile, in r²SCAN+rVV10, PBEsol and the LDA: 3 changes are off by 113%, 121% and 62% of their mean size (mark 50%); the sign is right in 3, 3 and 3 of 3 (mark 100%). That misses.", "SrTiO₃'s permittivity between ±1 MV/cm at room temperature, from a fit that is probably extrapolated, and which of two directions in rutile a field lowers more, in r²SCAN+rVV10, PBEsol and the LDA: 1 value is off by 39%, 54% and 17%, or with signs 39%, 54% and 17% (mark 30%); the sign is right in 1, 1 and 1 of 1 (mark 100%). That misses.", "Undoped oxides' soft modes at room temperature, in r²SCAN+rVV10, PBEsol and the LDA: 11 values are off by a mean 17%, 27% and 15%, or with signs −14%, −27% and −9% (mark 15%). That misses.", "Lattice constants from rutile to RuO₂, IrO₂ and SnO₂, in r²SCAN+rVV10, PBEsol and the LDA: 6 changes are off by 10%, 17% and 16% of their mean size (mark 20%); the sign is right in 6, 6 and 6 of 6 (mark 100%). That passes.", "Undoped oxides' lattice constants at room temperature, in r²SCAN+rVV10, PBEsol and the LDA: 12 values are off by a mean 0.2%, 0.3% and 1.2%, or with signs −0.2%, −0.3% and −1.2% (mark 0.5%). That passes.", "Undoped oxides' optical permittivity, which for the first method is PBEsol's on its structure, in r²SCAN+rVV10, PBEsol and the LDA: 7 values are off by a mean 15%, 16% and 15%, or with signs 15%, 16% and 15% (mark 10%). That misses.", "Undoped oxides' gaps, mostly optical ones, in HSE06, the dielectric-dependent hybrid, r²SCAN+rVV10, PBEsol and the LDA: 18 values are off by a mean 8%, 6%, 29%, 42% and 40%, or with signs −2.6%, 3.0%, −29%, −42% and −40% (mark 10%); 11 changes are off by 38%, 20%, 38%, 48% and 43% of their mean size (mark 50%); the sign is right in 10, 11, 10, 9 and 10 of 11 (mark 80%). That passes.", "A ferroelectric cell's permittivity is that of one frozen domain. So a dopant or strain that makes it more polar can lower it here, and yet raise it at room temperature, by bringing the Curie point nearer. No such permittivity has a check against measurements.", "A finer k-mesh moved a soft mode's force constant by up to 0.1 eV/Å² in rutile, anatase and SrTiO₃, which is about 3% of a permittivity of 100, and 30% of one of 1,000. Equivalent axes can differ by as much. Four cases were repeated whole on finer meshes, which moved their gaps by under 1%.", "In the first 63 repeats in Quantum ESPRESSO, with other potentials, PBEsol's 1/ε differed by a median 3%. Soft crystals differed more: KTaO₃'s permittivity was about 330 here and 2,500 there, and BaO's 109 and 75.", "The learned potential slightly favours polar forms. Of the first 135 cells that were searched again from another seed, two ended lower, by 1 and 4 meV per formula unit. "], "doubts": ["Some of these results are doubtful; see the notes after them."], "static_permittivity_normal_to_the_film": {"r²SCAN+rVV10": 96.1, "PBEsol": 121, "LDA": 96.7}, "static_permittivity_along_a_b_c": {"r²SCAN+rVV10": [96.1, 36.1, 23.0], "PBEsol": [121, 37.8, 24.1], "LDA": [96.7, 34.4, 22.7]}, "mean_static_permittivity": {"r²SCAN+rVV10": 51.7, "PBEsol": 61.1, "LDA": 51.3}, "optical_permittivity_along_a_b_c": {"PBEsol on the r²SCAN+rVV10 structure": [6.56, 7.12, 6.14], "PBEsol": [6.54, 7.12, 6.13], "LDA": [6.61, 7.16, 6.15]}, "normal to the film": {"static_permittivity's_numerical_range": {"r²SCAN+rVV10": [93.3, 99.1], "PBEsol": [117, 126], "LDA": [93.7, 100]}, "permittivity_between_fields_of_±1_MV_per_cm": {"r²SCAN+rVV10": 92.1, "PBEsol": 113, "LDA": 92.1}, "polarisation_gained_in_each_field_uC_per_cm2": {"r²SCAN+rVV10": [8.06, 8.06], "PBEsol": [9.89, 9.89], "LDA": [8.07, 8.07]}, "energy_stored_in_each_field_J_per_cm3": {"r²SCAN+rVV10": [3.91, 3.91], "PBEsol": [4.74, 4.74], "LDA": [3.9, 3.9]}}, "soft_mode_along_a_b_c_per_cm": {"r²SCAN+rVV10": [166, 299, 378], "PBEsol": [145, 286, 365], "LDA": [159, 293, 385]}, "its_share_of_the_ions'_permittivity": {"r²SCAN+rVV10": [0.91, 0.58, 0.98], "PBEsol": [0.93, 0.58, 0.98], "LDA": [0.9, 0.54, 0.98]}, "the_cell's_lowest_and_highest_optical_vibration_per_cm": {"PBEsol": [-13, 852]}, "gap_eV": {"r²SCAN+rVV10": 2.51, "PBEsol": 2.1, "LDA": 2.06, "HSE06": 3.67, "dielectric-dependent hybrid": 3.48}, "dielectric-dependent_hybrid's_share_of_exact_exchange": 0.151, "space_group": {"r²SCAN+rVV10": "Imma", "PBEsol": "Imma", "LDA": "Imma"}, "a_b_c_A": {"r²SCAN+rVV10": [3.866, 3.662, 9.242], "PBEsol": [3.863, 3.657, 9.266], "LDA": [3.831, 3.63, 9.177]}, "angles_deg": {"r²SCAN+rVV10": [90.0, 90.0, 90.0], "PBEsol": [90.0, 90.0, 90.0], "LDA": [90.0, 90.0, 90.0]}, "volume_per_formula_unit_A3": {"r²SCAN+rVV10": 32.7, "PBEsol": 32.72, "LDA": 31.9}, "mean_polar_shift_of_Ti_along_a_b_c_A": {"r²SCAN+rVV10": [0.0, 0.0, 0.0], "PBEsol": [0.0, 0.0, 0.0], "LDA": [0.0, 0.0, 0.0]}, "as_a_film": {"normal_along_a_b_c": [1.0, 0.0, 0.0], "mean_stress_in_the_plane_GPa": {"r²SCAN+rVV10": -11.7, "PBEsol": -11.0, "LDA": -11.9}, "energy_over_the_stress-free_cell_meV_per_formula_unit": {"r²SCAN+rVV10": 68.3, "PBEsol": 64.4, "LDA": 67.7}}, "what_explains_them_in_r²SCAN+rVV10": {"by_element": {"Ti": {"mean_bond_A": 1.923, "shortest_bond_A": 1.875, "coordination": 5.9, "largest_shift_A": 0.05, "mean_PBEsol_born_charge_along_a_b_c_e": [6.19, 6.92, 5.62]}, "O": {"largest_shift_A": 0.04, "mean_PBEsol_born_charge_along_a_b_c_e": [-3.09, -3.46, -2.81]}}, "framework's_bonds": {"ideal": 48, "lost": 0, "new": 0}, "valence_edge": {"over_the_mean_potential_at_the_oxygen_cores_eV": 122.35, "elements'_shares": {"O": 0.97}}, "conduction_edge": {"over_the_mean_potential_at_the_oxygen_cores_eV": 124.87, "elements'_shares": {"Ti": 0.98}}}, "changes": {"from": "anatase TiO₂, as a (100) film at 0% biaxial strain", "1000 over the static permittivity normal to the film": {"r²SCAN+rVV10": -7.0, "PBEsol": -7.7, "LDA": -8.5, "methods_agree_on_the_sign": "yes"}, "1000 over the mean static permittivity": {"r²SCAN+rVV10": -1.7, "PBEsol": -2.9, "LDA": -2.9, "methods_agree_on_the_sign": "yes"}, "the permittivity between fields of ±1 MV/cm normal to the film": {"r²SCAN+rVV10": 34.7, "PBEsol": 50.2, "LDA": 39.1, "methods_agree_on_the_sign": "yes"}, "the gap, in eV": {"r²SCAN+rVV10": -0.04, "PBEsol": -0.04, "LDA": -0.05, "HSE06": -0.02, "dielectric-dependent hybrid": -0.02, "methods_agree_on_the_sign": "too close to tell"}}, "r²SCAN+rVV10_structure": {"cell_A": [[3.866, 3.662, 0.0], [3.866, -3.662, 0.0], [0.0, 0.0, -9.242]], "fractional_positions": {"Ti": "0.0000 0.5000 0.5053; 0.5000 0.0000 0.5053; 0.2500 0.2500 0.2447; 0.0000 0.0000 0.0053; 0.2500 0.7500 0.7447; 0.7500 0.2500 0.7447; 0.7500 0.7500 0.2447; 0.5000 0.5000 0.0053", "O": "0.0000 0.5000 0.2883; 0.0000 0.5000 0.7122; 0.0000 0.0000 0.7883; 0.5000 0.0000 0.2883; 0.2500 0.2500 0.0378; 0.2500 0.2500 0.4617; 0.5000 0.0000 0.7122; 0.0000 0.0000 0.2122; 0.2500 0.7500 0.5378; 0.2500 0.7500 0.9617; 0.5000 0.5000 0.7883; 0.7500 0.2500 0.5378; 0.7500 0.7500 0.0378; 0.7500 0.7500 0.4617; 0.7500 0.2500 0.9617; 0.5000 0.5000 0.2122"}}, "notes_on_the_results": {"doubts": ["In r²SCAN+rVV10, PBEsol and the LDA a vibration is so flat that the space group, and the directions of any tilts or polarisation, aren't settled."]}, "run_times": ["a search with the learned potential PET-MAD, 2 runs (24 atoms): 51 to 60 s each on 16 vCPUs (AMD EPYC, Intel Xeon).", "PBEsol relaxation in VASP, 4 runs (24 atoms): 61 to 194 s each on 16 vCPUs (AMD EPYC, Intel Xeon).", "PBEsol forces on displaced atoms in VASP, 2 runs (24 atoms): 558 to 840 s each on 16 vCPUs (AMD EPYC).", "r²SCAN+rVV10 relaxation in VASP, 2 runs (24 atoms): 640 to 763 s each on 16 vCPUs (Intel Xeon).", "PBEsol permittivity and Born charges by perturbation theory in VASP, 3 runs (24 atoms): 558 to 895 s each on 16 vCPUs (AMD EPYC).", "r²SCAN+rVV10 forces on displaced atoms in VASP, 3 runs (24 atoms): 619 to 898 s each on 16 vCPUs (AMD EPYC, Intel Xeon).", "r²SCAN+rVV10 relaxation under constant forces in VASP (24 atoms): 774 s on 16 vCPUs (AMD EPYC).", "r²SCAN+rVV10 levels on a fine mesh in VASP (24 atoms): 411 s on 16 vCPUs (Intel Xeon).", "PBEsol relaxation under constant forces in VASP (24 atoms): 181 s on 16 vCPUs (AMD EPYC).", "PBEsol levels on a fine mesh in VASP, 3 runs (24 atoms): 172 to 258 s each on 16 vCPUs (AMD EPYC, Intel Xeon).", "LDA relaxation in VASP, 2 runs (24 atoms): 190 to 215 s each on 16 vCPUs (AMD EPYC, Intel Xeon).", "LDA forces on displaced atoms in VASP, 2 runs (24 atoms): 302 to 351 s each on 16 vCPUs (AMD EPYC).", "LDA permittivity and Born charges by perturbation theory in VASP (24 atoms): 435 s on 16 vCPUs (AMD EPYC).", "LDA relaxation under constant forces in VASP (24 atoms): 87 s on 16 vCPUs (Intel Xeon).", "LDA levels on a fine mesh in VASP (24 atoms): 276 s on 16 vCPUs (AMD EPYC).", "HSE06 single point in VASP, 2 runs (24 atoms): 485 to 578 s each on 32 vCPUs (AMD EPYC).", "dielectric-dependent hybrid single point in VASP (24 atoms): 688 s on 32 vCPUs (AMD EPYC)."]}